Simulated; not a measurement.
{"formula": "La3Pd4P4", "space_group": "Immm", "property": "relaxed structure and formation energy", "method": {"name": "r²SCAN", "program": "dft", "known_error": "On compounds other than oxides and halides in our tests, it missed measured formation enthalpies by 0.06 eV per atom and volumes by 1.6% on average. Its competing phases and elements may have used one too. Put on one zero, their energies agreed within 0.13 meV per atom in nine of ten, but about one magnetic run in fifty ended in another state."}, "notes": ["A learned potential took the relaxation's first steps, and DFT finished it. No distortion of lower symmetry was looked for, except any that an order of spins or orbitals brings, so the crystal may be unstable against one.", "The hull is built from a list of measured and predicted phases of these elements, in the same method. Most of those were relaxed by a learned potential and then loosely by DFT, which in a few left the potential's cell as it was.", "In our tests the cohesive energies of 22 transition metals missed by 0.4 eV per atom on average, and a compound carries its elements' errors in proportion.", "The states at the Fermi level are averaged over about 0.1 eV.", "A label such as La1 counts that element's sites, in the structure's order.", "The formation energy is relative to double hcp La, fcc Pd (ferromagnetic in r²SCAN, unlike the real metal; the moments lower that metal by about 10 meV per Pd atom) and black P (measured enthalpies usually start from red P or else from white P, which lies higher).", "Our list of phases has no other structure of this formula, so none was compared."], "structure": {"cell": {"a": 4.201, "b": 4.19, "c": 24.479}, "sites": [["La", "2a", 0, 0, 0], ["La", "4j", 0.5, 0, 0.3504], ["Pd", "4i", 0, 0, 0.2506], ["Pd", "4j", 0.5, 0, 0.0949], ["P", "4i", 0, 0, 0.4528], ["P", "4j", 0.5, 0, 0.1929]], "relaxed_in": "r²SCAN", "before_relaxation": {"source": "a calculated one from the Alexandria database", "space_group": "Immm", "cell": {"a": 4.195, "b": 4.198, "c": 24.585}, "sites": [["La", "2a", 0, 0, 0], ["La", "4j", 0.5, 0, 0.3503], ["Pd", "4i", 0, 0, 0.2508], ["Pd", "4j", 0.5, 0, 0.0947], ["P", "4i", 0, 0, 0.4531], ["P", "4j", 0.5, 0, 0.1927]]}}, "values": {"formation_energy_eV_per_atom": -1.264, "energy_above_hull_meV_per_atom": 39, "cohesive_energy_eV_per_atom": 5.06, "band_gap_eV": 0.0, "states_at_fermi_level_per_eV_per_atom": 0.34, "unenhanced_sommerfeld_coefficient_mJ_per_K2_per_mol_of_atoms": 0.8, "density_g_per_cm3": 7.45, "volume_Å3_per_atom": 19.58, "magnetic_order": "none", "dimensions_of_bonding": 3, "is_polar": false, "nearest_neighbours_Å": {"P–P": 2.31, "Pd–P": 2.4, "La–Pd": 3.13, "La–P": 3.15}, "neighbours": {"La1": "4 Pd at 3.13 Å and 8 P at 3.18 Å", "La2": "6 P (4 at 3.15 and 2 at 3.27 Å) and 8 Pd (2 at 3.22, 2 at 3.24 and 4 at 3.25 Å) [LaP₆ trigonal prism; 1 more P at 3.85 Å]", "Pd1": "4 P (2 at 2.51 and 2 at 2.53 Å), 4 Pd at 2.97 Å and 4 La (2 at 3.22 and 2 at 3.24 Å) [PdP₄ tetrahedron]", "Pd2": "3 P at 2.40 Å and 6 La (2 at 3.13 and 4 at 3.25 Å) [PdP₃ trigonal plane]", "P1": "1 P at 2.31 Å, 2 Pd at 2.40 Å and 6 La (4 at 3.18 and 2 at 3.27 Å)", "P2": "5 Pd (1 at 2.40, 2 at 2.51 and 2 at 2.53 Å) and 4 La at 3.15 Å"}, "lowest_mixture_of_other_formulas": [{"formula": "La2Pd4P3", "space_group": "I-4m2", "share_of_atoms": 0.818, "formation_energy_eV_per_atom": -1.188, "structure_is_by_analogy": true}, {"formula": "LaP", "space_group": "Fm-3m", "share_of_atoms": 0.182, "formation_energy_eV_per_atom": -1.823, "structure_is_from": "the Materials Project"}], "energy_above_that_mixture_meV_per_atom": 39}, "notes_on_the_results": {"notes": ["Through its 8 P, La1 shares faces with 4 La, edges with 8 La and 4 Pd, and corners with 8 La and 8 Pd. Through its 6 P, La2 shares faces with 2 La, edges with 4 La and 8 Pd, and corners with 8 La (La–P–La 135 to 141°) and 8 Pd. Through its 4 P, Pd1 shares edges with 4 La and 4 Pd, and corners with 8 La and 8 Pd (Pd–P–Pd 112 to 124°). Through its 3 P, Pd2 shares edges with 6 La, and corners with 4 La and 6 Pd (Pd–P–Pd 122 to 124°).", "The relaxed crystal is itself among the listed phases, one from Alexandria.", "No lower state came from starting with parallel or opposed spins."]}, "run_times": {"relaxation_and_ground_state": ["The learned potential PET-MAD, first guess at the structure, which DFT may not use (11 atoms): 14 s on 4 vCPUs (AMD EPYC).", "r²SCAN single point, 8 runs (11 atoms): from 12 s (144 k-points, light settings) to 35 s (144 k-points, spin-polarised, light settings) on 4 vCPUs (AMD EPYC), summing to 2.7 min.", "r²SCAN single point, 4 runs (22 atoms, spin-polarised, light settings): from 15 s (72 k-points) to 28 s (100 k-points) on 16 vCPUs (AMD EPYC), summing to 88 s.", "r²SCAN relaxation (11 atoms, 200 k-points, 6 steps): 16 s on 16 vCPUs (AMD EPYC).", "r²SCAN single point with band energies (11 atoms, 200 k-points, bands at 174 k-points): 13 s on 16 vCPUs (AMD EPYC).", "Together these used 43 vCPU-minutes."]}}